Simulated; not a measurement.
{"formula": "AgNbO3", "space_group": "Pbcm", "property": "relaxed structure and ground state", "method": {"name": "BLYP", "program": "dft", "in_general": "The crystal is relaxed with density functional theory in a plane-wave PAW code, using BLYP, a GGA functional, with spin. DFT starts from a learned potential's guess (PET-MAD or PET-OMat) where that lies near the starting structure, and from the starting structure too where the guess goes far. A few collinear magnetic orders are tried wherever a moment survives, and the relaxation keeps the starting symmetry unless such an order lowers it. All this is at 0 K, for perfectly ordered crystals, without zero-point energy, spin–orbit coupling, a Hubbard U or long-range dispersion forces."}, "values": {"volume_Å3_per_atom": 13.17, "density_g_per_cm3": 6.27, "formation_energy_eV_per_atom": -1.978, "band_gap_eV": 2.13, "least_direct_gap_eV": 2.16, "magnetic_order": "none"}, "structure": {"cell": {"a": 5.747, "b": 5.811, "c": 15.777}, "sites": [["Ag", "4c", 0.2374, 0.25, 0], ["Ag", "4d", 0.2324, 0.2123, 0.25], ["Nb", "8e", 0.2588, 0.7116, 0.125], ["O", "4c", 0.8032, 0.25, 0], ["O", "4d", 0.2954, 0.7734, 0.25], ["O", "8e", 0.049, 0.0333, 0.6384], ["O", "8e", 0.4635, 0.0442, 0.1118]], "relaxed_in": "BLYP", "starting_structure": "a measured one from the Crystallography Open Database", "before_relaxation": {"space_group": "Pbcm", "cell": {"a": 5.546, "b": 5.603, "c": 15.636}, "sites": [["Ag", "4c", 0.2445, 0.25, 0], ["Ag", "4d", 0.2423, 0.2274, 0.25], ["Nb", "8e", 0.2548, 0.7234, 0.125], ["O", "4c", 0.8043, 0.25, 0], ["O", "4d", 0.3022, 0.7664, 0.25], ["O", "8e", 0.0334, 0.0273, 0.6387], ["O", "8e", 0.4662, 0.0364, 0.1113]]}}, "measured": ["Measured at 292 K: a = 5.546 Å, b = 5.603 Å and c = 15.636 Å (Fábry et al., Acta Crystallographica C, 2000; COD 1100916). The relaxed volume is 8.4% larger. In the measured cell, the relaxed fractional coordinates put every atom within 0.11 Å of its measured place."], "notes_on_the_results": {"notes": ["Relaxed AgNbO₃: space group Pbcm, 40 atoms in the primitive cell, 13.17 Å³ per atom, 6.27 g/cm³", "Neighbours: Ag1 has 9 O at 2.50 to 3.00 Å [3 more O at 3.19 to 3.25 Å]. Ag2 has 8 O at 2.53 to 2.78 Å [1 more O at 3.05 Å]. Nb has 6 O (4 at 1.88 to 2.02 and 2 at 2.27 to 2.32 Å) [NbO₆ octahedron, uneven bonds, angles 82 to 100°]. O1 has 2 Nb at 2.02 Å (160° apart) and 3 Ag (1 at 2.50 and 2 at 2.91 Å). O2 has 2 Nb at 2.02 Å (156° apart) and 2 Ag at 2.58 and 2.74 Å. O3 and O4 have 2 Nb (1 at 1.88 and 1 at 2.27 to 2.32 Å) and 3 Ag at 2.50 to 3.00 Å. The shortest Ag–Nb distance is 3.33 Å, Nb–Nb 3.94 Å and Ag–Ag 3.95 Å.", "Formation energy: −1.978 eV per atom, from fcc Ag (space group Fm-3m), bcc Nb (space group Im-3m) and O₂ molecules.", "Magnetism: no moments survive from a start with parallel spins.", "Band gap (BLYP): 2.13 eV, indirect, from a point near k = (0.4, 0.13, 0) to a point near k = (0.49, 0.46, 0). The least direct gap is 2.16 eV, at Γ. Here k is in the reciprocal axes of the conventional cell."]}, "run_times": {"this_calculation": ["The learned potential PET-MAD, first guess at the structure, which DFT may not use (40 atoms): 9 s on 4 vCPUs (AMD EPYC).", "BLYP single point (40 atoms, 18 k-points, spin-polarised): 27 s on 4 vCPUs (AMD EPYC).", "BLYP single point (40 atoms, 80 k-points): 9 s on 16 vCPUs (AMD EPYC).", "BLYP relaxation (40 atoms, 18 k-points, 9 steps): 12 s on 16 vCPUs (AMD EPYC).", "BLYP single point with band energies, 4 runs (40 atoms, 18 k-points): from 8 s (bands at 20 k-points) to 13 s (bands at 46 k-points) on 16 vCPUs (AMD EPYC), summing to 42 s.", "BLYP single point with band energies, 2 runs (40 atoms, 18 k-points, bands at 7 k-points): 24 s each on 4 vCPUs (AMD EPYC).", "Together these used 22 vCPU-minutes."]}}